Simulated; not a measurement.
{"formula": "C13H7F6N5", "space_group": "C2/c", "property": "relaxed structure and formation energy", "method": {"name": "r²SCAN+rVV10", "program": "dft", "known_error": "On molecular and organic crystals with hydrogen in our tests, none with a Hubbard U, it put 14 formation energies 0.1 eV per atom below their measured enthalpies, and made volumes 5% too small, on average. Its competing phases and elements may have used any of our builds. Put on one zero, their energies agreed within 0.13 meV per atom in nine of ten, but about one magnetic run in fifty ended in another state."}, "notes": ["The hull is built from a list of measured and predicted phases of these elements, in the same method. Most of those were relaxed by a learned potential and then loosely by DFT, which in a few left the potential's cell as it was.", "The formation energy leaves out zero-point energy, which matters with so much hydrogen.", "The cohesive energy is relative to free atoms, and not to free molecules.", "An organic compound can lie far above the hull and still keep, since its bonds change only over high barriers.", "The groups are judged by their atoms' distances, and leave out bonds to metals.", "A label such as C1 counts that element's sites, in the structure's order.", "The formation energy is relative to graphite, H₂ molecules, N₂ molecules and F₂ molecules.", "Our list of phases has no other structure of this formula, so none was compared.", "In a crystal of molecules, the gap in r²SCAN+rVV10 was typically 35 to 45% narrower than by G₀W₀ in our tests."], "structure": {"cell": {"a": 15.351, "b": 11.4, "c": 7.772, "beta": 112.34}, "sites": [["C", "4e", 0, 0.1558, 0.25], ["C", "8f", 0.0685, 0.0267, 0.875], ["C", "8f", 0.073, 0.095, 0.3821], ["C", "8f", 0.1413, 0.2104, 0.0414], ["C", "8f", 0.1425, 0.4059, 0.6075], ["C", "8f", 0.2226, 0.2331, 0.1922], ["C", "8f", 0.2346, 0.3777, 0.7584], ["H", "4e", 0, 0.2506, 0.25], ["H", "8f", 0.0853, 0.2662, 0.955], ["H", "8f", 0.1313, 0.1389, 0.4868], ["H", "8f", 0.2464, 0.3176, 0.2548], ["N", "4e", 0, 0.9119, 0.25], ["N", "8f", 0.1398, 0.0928, 0.0097], ["N", "8f", 0.2154, 0.0372, 0.1321], ["F", "8f", 0.0698, 0.3577, 0.6413], ["F", "8f", 0.1261, 0.4788, 0.0853], ["F", "8f", 0.137, 0.3619, 0.4425]], "relaxed_in": "r²SCAN+rVV10", "before_relaxation": {"source": "a measured one from the Crystallography Open Database", "space_group": "C2/c", "cell": {"a": 15.585, "b": 11.64, "c": 8.115, "beta": 113.74}, "sites": [["C", "4e", 0, 0.1483, 0.25], ["C", "8f", 0.0674, 0.0299, 0.8751], ["C", "8f", 0.0716, 0.089, 0.3816], ["C", "8f", 0.14, 0.2109, 0.0392], ["C", "8f", 0.1459, 0.4024, 0.6116], ["C", "8f", 0.2201, 0.233, 0.1871], ["C", "8f", 0.2373, 0.3754, 0.7613], ["H", "4e", 0, 0.233, 0.25], ["H", "8f", 0.0889, 0.2571, 0.963], ["H", "8f", 0.1197, 0.124, 0.471], ["H", "8f", 0.2437, 0.307, 0.245], ["N", "4e", 0, 0.9094, 0.25], ["N", "8f", 0.1378, 0.0955, 0.0091], ["N", "8f", 0.2134, 0.0407, 0.1325], ["F", "8f", 0.0743, 0.3569, 0.6378], ["F", "8f", 0.13, 0.4862, 0.0842], ["F", "8f", 0.1404, 0.3586, 0.4552]]}}, "values": {"formation_energy_eV_per_atom": -0.407, "energy_above_hull_meV_per_atom": 291, "cohesive_energy_eV_per_atom": 5.11, "band_gap_eV": 3.37, "gap_is_direct": true, "least_direct_gap_eV": 3.37, "density_g_per_cm3": 1.83, "volume_Å3_per_atom": 10.15, "magnetic_order": "none", "covalent_groups_of_non_metals_per_formula_unit": {"C13H7F6N5": 1}, "dimensions_of_bonding": 0, "is_polar": false, "nearest_neighbours_Å": {"C–H": 1.08, "C–N": 1.33, "C–F": 1.34, "N–N": 1.35}, "neighbours": {"C1, C3 and C6": "1 H at 1.08 Å and 2 C at 1.37 to 1.41 Å (C–C–C 104 to 120°)", "C2": "2 N at 1.33 and 1.41 Å and 1 C at 1.39 Å", "C4": "1 H at 1.08 Å, 1 N at 1.36 Å and 1 C at 1.37 Å (N–C–C 107°)", "C5": "3 F (1 at 1.34, 1 at 1.35 and 1 at 1.36 Å) and 1 C at 1.49 Å", "C7": "1 N at 1.33 Å and 2 C at 1.41 and 1.49 Å", "H1, H2, H3 and H4": "1 C at 1.08 Å", "N1": "2 C at 1.33 Å (116° apart)", "N2": "1 N at 1.35 Å and 2 C at 1.36 and 1.41 Å", "N3": "1 C at 1.33 Å and 1 N at 1.35 Å (C–N–N 104°)", "F1, F2 and F3": "1 C at 1.34 to 1.36 Å"}, "lowest_mixture_of_other_formulas": [{"formula": "C", "share_of_atoms": 0.403}, {"formula": "NH4(HF)3F", "space_group": "R3c", "share_of_atoms": 0.387, "formation_energy_eV_per_atom": -1.365, "structure_is_from": "the Materials Project"}, {"formula": "N2", "space_group": "P4_2/mnm", "share_of_atoms": 0.129, "formation_energy_eV_per_atom": -0.047, "structure_is_from": "the Materials Project"}, {"formula": "CF4", "space_group": "C2/c", "share_of_atoms": 0.081, "formation_energy_eV_per_atom": -2.036, "structure_is_from": "the Materials Project"}], "energy_above_that_mixture_meV_per_atom": 291}, "measured": ["Measured at 150 K: a = 15.585 Å, b = 11.640 Å, c = 8.115 Å and β = 113.74° (Halcrow et al., Acta Crystallographica C, 2000; COD 2010603). The relaxed volume is 6.6% smaller. In the measured cell, the relaxed fractional coordinates put every atom but H within 0.11 Å of its measured place, and every H within 0.25 Å. A measured place of H is often rough, above all where it was found with X-rays, which hardly see H and put it too near the atom that it is bonded to."], "notes_on_the_results": {"notes": ["DFT reaches this structure both by itself and after a learned potential has taken the relaxation's first steps. No distortion of lower symmetry was looked for, except any that an order of spins or orbitals brings, so the crystal may be unstable against one.", "Its volume ends 7% smaller than in the measured structure from which it began. The calculation leaves out thermal and zero-point expansion.", "The strongest bonds, judged by their lengths, form separate C₁₃H₇N₅F₆ groups, and the shortest contact between those is H–H at 2.22 Å. Between atoms other than H it is F–F at 3.03 Å.", "No moments survive from a start with parallel spins.", "The band gap is direct, at a point near k = (0.97, 0, −0.39). Here k is in the reciprocal axes of the conventional cell."]}, "run_times": {"relaxation_and_ground_state": ["The learned potential PET-MAD, first guess at the structure, which DFT may not use (62 atoms): 24 s on 4 vCPUs (Intel Xeon).", "r²SCAN+rVV10 single point, 2 runs (62 atoms, 18 k-points, spin-polarised): 31 to 32 s each on 16 vCPUs (Intel Xeon).", "r²SCAN+rVV10 relaxation, 5 runs (62 atoms): from 10 s (12 k-points, 6 steps) to 39 s (18 k-points, 14 steps) on 16 vCPUs, summing to 1.7 min.", "r²SCAN+rVV10 single point with band energies, 2 runs (62 atoms, 18 k-points): 24 s (bands at 13 k-points) and 35 s (bands at 51 k-points) on 16 vCPUs (Intel Xeon).", "Together these used 62 vCPU-minutes."]}}